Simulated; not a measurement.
{"formula": "NaCoHP2O7", "space_group": "P1", "property": "refractive index and optical absorption", "method": {"name": "r²SCAN+U by independent particles, moved to HSE06's gap, without excitons, local fields, phonons or spin–orbit coupling", "program": "dft", "known_error": "We have no test on magnets, and in our tests on 54 other crystals with direct gaps over 1.2 eV, it missed the refractive index measured below the gap by 3% on average."}, "notes": ["In a magnet one shift for all transitions is crude, and those within an ion's own shell, which colour many such crystals, are missing.", "The onsets share the error of HSE06's gap. In our tests on 44 magnetic insulators of 3d metals, HSE06 missed the measured gap, mostly an edge of absorption, by 0.7 eV on average, and was usually too wide.", "The remaining notes are on the crystal's structure and ground state.", "The crystal's structure is within 0.1 Å of space group P-1.", "In our tests on oxides, the gap in r²SCAN with a U missed measured ones by 0.5 eV on average, and was about as often too wide as too narrow.", "r²SCAN+U can choose the wrong magnetic order, or give one to a crystal that really has none."], "caution": "The crystal's structure or ground state is in some doubt; see the notes after the results.", "structure": {"cell": {"a": 6.521, "b": 6.515, "c": 6.646, "alpha": 84.17, "beta": 66.75, "gamma": 87.57}, "sites": [["Na", "1a", 0, 0, 0], ["Na", "1a", 0.376, 0.6792, 0.5183], ["Co", "1a", -0.0286, 0.4895, 0.3727], ["Co", "1a", 0.4058, 0.1949, 0.1469], ["H", "1a", 0.1141, 0.6296, 0.9586], ["H", "1a", 0.2635, 0.0506, 0.561], ["P", "1a", -0.0508, -0.0177, 0.4809], ["P", "1a", 0.4308, 0.6997, 0.0364], ["P", "1a", 0.5236, 0.2189, 0.6251], ["P", "1a", 0.8557, 0.4614, 0.8926], ["O", "1a", -0.0378, 0.5492, 0.0409], ["O", "1a", 0.0269, 0.4559, 0.6621], ["O", "1a", 0.0539, 0.17, 0.3159], ["O", "1a", 0.0707, 0.9296, 0.6331], ["O", "1a", 0.3079, 0.7509, 0.8853], ["O", "1a", 0.3258, 0.5129, 0.2034], ["O", "1a", 0.3536, 0.226, 0.856], ["O", "1a", 0.4156, 0.1309, 0.4783], ["O", "1a", 0.4595, 0.8767, 0.1528], ["O", "1a", 0.6392, 0.4175, 0.5073], ["O", "1a", 0.6753, 0.6283, 0.878], ["O", "1a", 0.7039, 0.0516, 0.6388], ["O", "1a", 0.7403, 0.2625, 0.0092], ["O", "1a", 0.9223, 0.8059, 0.3625]], "relaxed_in": "r²SCAN+U (U = 2.3 eV on Co)", "starting_structure": "a calculated one from the Materials Project"}, "values": {"refractive_index_at_long_wavelengths": 1.63, "electronic_permittivity": 2.64, "refractive_index_at_589_nm": 1.64, "refractive_index_at_589_nm_by_polarisation": {"at 46° from a": 1.62, "at 21° from c": 1.63, "at 47° from a": 1.67}, "birefringence_at_long_wavelengths": 0.049, "birefringence_at_589_nm": 0.051, "abbe_number": 72, "onset_of_direct_absorption_at_1_per_μm_eV": 5.51, "onset_above_band_gap_eV": 0.48, "onset_of_direct_absorption_at_10_per_μm_eV": 7.42, "direct_absorption_at_589_nm_per_μm": 0, "efficiency_of_an_ideal_solar_cell_0.5_μm_thick_by_direct_absorption_percent": 0.0}, "ground_state": {"method": "r²SCAN+U", "program": "dft", "energy_above_hull_meV_per_atom": 0, "magnetic_order": "antiferromagnetic"}, "notes_on_the_results": {"notes": ["Every transition is moved up by 1.20 eV, which makes the least direct gap 5.05 eV, as in HSE06. That is also its band gap, to within 0.02 eV.", "The transition across r²SCAN+U's least direct gap is forbidden or nearly so: its Kane energy 2|p|²/m is under 0.01 eV. No transition at that point up to 3.0 eV higher has a mean Kane energy of 1 eV.", "Direct absorption that is under 1 per μm, but can still matter in a thick piece, begins at the least direct gap of 5.05 eV.", "Some polarisation reaches 1 per μm at 5.11 eV, and each has done so by 5.76 eV. But they don't all reach it at once until 6.20 eV.", "Up to 12 eV, the mean ε₂, smoothed by 0.1 eV, has a peak of 0.35 at 6.9 eV.", "The remaining notes are on the crystal's structure and ground state.", "The crystal's relaxation moved far from the starting structure."]}, "run_times": {"this_property": ["HSE06 single point with band energies (48 atoms, 12 k-points, bands at 6 k-points, spin-polarised): 6.1 min on 16 vCPUs (Intel Xeon).", "r²SCAN+U single point with independent-particle optics (48 atoms, 80 k-points, 40-point k-mesh for the optics, 300 bands, k·p interpolation between the k-points, spin-polarised): 6.9 min on 16 vCPUs (Intel Xeon).", "r²SCAN+U single point with independent-particle optics (48 atoms, 80 k-points, 1 k-point for the optics, 95 empty bands, spin-polarised): 17 min on 16 vCPUs (Intel Xeon).", "Together these used 8.0 vCPU-hours."]}}